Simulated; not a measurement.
{"formula": "Ce2MgNi2", "space_group": "P4/mbm", "property": "magnetic moments under pressure", "method": {"name": "r²SCAN, from cells of slightly less and more volume with the shape and atoms relaxed, at 0 K", "program": "dft", "known_error": "In our tests of r²SCAN on three strongly magnetic metals, the net moment's fall with pressure was within 12% of the measured one in two of them, but three times too small in YFe₂, and in 29 crystals whose d ln m/d ln V was 1 or more, another meta-GGA found no magnetic order in half, and typically differed by a factor of two in the rest."}, "notes": ["The remaining notes are on the crystal's structure and ground state.", "r²SCAN leaves the 4f electron of trivalent Ce at the Fermi level, which can make an insulator a metal. A partly filled 4f shell has several states in r²SCAN, and a calculation can end in one that is up to 0.1 eV per atom above the lowest.", "r²SCAN can give a metal moments that are too large, or that the real one lacks, and can choose the wrong order."], "caution": "The crystal's structure or ground state is in some doubt; see the notes after the results.", "values": {"log_moment_slope_with_log_volume": 3.94, "hydrostatic_bulk_modulus_GPa": 69.1}, "structure": {"cell": {"a": 7.573, "c": 3.549}, "sites": [["Ce", "4g", 0.1695, 0.6695, 0], ["Mg", "2b", 0, 0, 0.5], ["Ni", "4h", 0.3727, 0.8727, 0.5]], "relaxed_in": "r²SCAN", "starting_structure": "a calculated one from the Materials Project"}, "ground_state": {"method": "r²SCAN", "program": "dft", "energy_above_hull_meV_per_atom": 64, "magnetic_order": "ferromagnetic", "kind_of_order_is_decided_in_this_method": false}, "notes_on_the_results": {"notes": ["With 2% less and more volume (steps of 0.02 in ln V), and the shape and atoms relaxed, in the same magnetic order, the pressure changes by +1.45 and −1.32 GPa, which is a bulk modulus of 69.1 GPa. Each 1% of volume changes a by 0.32% and c by 0.37%.", "The integral of the spin density's size, which is 0.33 μB per atom, changes by −7.90% when squeezed and by +7.84% when stretched, so d ln m/d ln V is 3.94. The net moment changes by −0.080 and +0.079 μB per formula unit.", "The remaining notes are on the crystal's structure and ground state.", "The magnetic order is undecided, since the lowest states are too close to rank with confidence."]}, "run_times": {"this_property": ["r²SCAN relaxation in a fixed cell, 5 runs (10 atoms, 448 k-points, spin-polarised): from 79 s (1 step) to 2.9 min (3 steps) on 16 vCPUs (AMD EPYC), summing to 11 min."]}}